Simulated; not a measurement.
{"formula": "AgSbOS", "space_group": "Pbcm", "property": "relaxed structure and formation energy", "method": {"name": "r²SCAN", "program": "dft", "known_error": "On compounds other than oxides and halides in our tests, it missed measured formation enthalpies by 0.06 eV per atom and volumes by 1.6% on average. Its competing phases and elements may have used any of our builds. Put on one zero, their energies agreed within 0.13 meV per atom in nine of ten, but about one magnetic run in fifty ended in another state."}, "notes": ["A learned potential took the relaxation's first steps, and DFT finished it. No distortion of lower symmetry was looked for, except any that an order of spins or orbitals brings, so the crystal may be unstable against one.", "The values with spin–orbit coupling rest on a further run, with no atom moved. All the others leave it out.", "The hull is built from a list of measured and predicted phases of these elements, in the same method. Most of those were relaxed by a learned potential and then loosely by DFT, which in a few left the potential's cell as it was.", "In our tests the cohesive energies of 22 transition metals missed by 0.4 eV per atom on average, and a compound carries its elements' errors in proportion.", "A label such as Sb1 counts that element's sites, in the structure's order.", "Our list of phases has no other structure of this formula, so none was compared.", "r²SCAN puts Cu's and Ag's filled d levels too high, so such a compound's gap is typically 0.6 to 1.1 eV too narrow, and can close."], "structure": {"cell": {"a": 9.88, "b": 5.742, "c": 10.704}, "sites": [["Ag", "8e", 0.0287, 0.1197, 0.1164], ["Sb", "4c", 0.4006, 0.25, 0], ["Sb", "4d", 0.3355, 0.818, 0.25], ["O", "8e", 0.4686, 0.5618, 0.6123], ["S", "4c", 0.8254, 0.25, 0], ["S", "4d", 0.2293, 0.2035, 0.25]], "relaxed_in": "r²SCAN", "before_relaxation": {"source": "a calculated one from the Open Quantum Materials Database", "space_group": "Pbcm", "cell": {"a": 9.747, "b": 5.732, "c": 10.799}, "sites": [["Ag", "8e", 0.0278, 0.1167, 0.1163], ["Sb", "4c", 0.3954, 0.25, 0], ["Sb", "4d", 0.3364, 0.8177, 0.25], ["O", "8e", 0.4721, 0.555, 0.6138], ["S", "4c", 0.8207, 0.25, 0], ["S", "4d", 0.2289, 0.2112, 0.25]]}}, "values": {"formation_energy_eV_per_atom": -0.666, "energy_above_hull_meV_per_atom": 47, "cohesive_energy_eV_per_atom": 3.47, "band_gap_eV": 1.73, "gap_is_direct": false, "least_direct_gap_eV": 1.76, "density_g_per_cm3": 6.07, "volume_Å3_per_atom": 18.98, "magnetic_order": "none", "formation_energy_with_spin_orbit_eV_per_atom": -0.656, "band_gap_with_spin_orbit_eV": 1.7, "least_direct_gap_with_spin_orbit_eV": 1.73, "dimensions_of_bonding": 3, "is_polar": false, "nearest_neighbours_Å": {"Sb–O": 2.07, "Sb–S": 2.45, "Ag–S": 2.48}, "neighbours": {"Ag": "3 S (1 at 2.48, 1 at 2.49 and 1 at 2.85 Å, the nearest two 151° apart) and 5 Ag at 2.86 to 2.93 Å", "Sb1": "4 O (2 at 2.07 and 2 at 2.26 Å) and 2 S at 3.18 Å [2 more S at 3.64 Å]", "Sb2": "2 O at 2.09 Å (90° apart) and 3 S (1 at 2.45 and 2 at 3.14 Å) [SbO₂S trigonal pyramid; 1 more S at 3.68 Å]", "O": "3 Sb (1 at 2.07, 1 at 2.09 and 1 at 2.26 Å)", "S1": "4 Ag (2 at 2.48 and 2 at 2.85 Å, the nearest two 72° apart) and 2 Sb at 3.14 Å", "S2": "3 Sb (1 at 2.45 and 2 at 3.18 Å) and 2 Ag at 2.49 Å"}, "shortest_distances_of_other_pairs_Å": {"Sb–Sb": 3.48, "Ag–Sb": 3.77}, "lowest_mixture_of_other_formulas": [{"formula": "Ag3SbS3", "space_group": "P2_1/c", "share_of_atoms": 0.583, "formation_energy_eV_per_atom": -0.218, "structure_is_from": "the Materials Project"}, {"formula": "Sb2O3", "space_group": "Fd-3m", "share_of_atoms": 0.417, "formation_energy_eV_per_atom": -1.406, "structure_is_from": "the Materials Project"}], "energy_above_that_mixture_meV_per_atom": 47}, "notes_on_the_results": {"notes": ["Through its 3 S, Ag shares edges with 1 Ag and 1 Sb, and corners with 5 Ag (Ag–S–Ag 66 to 119°) and 5 Sb. Through its 4 O and 2 S, Sb1 shares edges with 4 Sb, and corners with 4 Ag and 4 Sb (Sb–O/S–Sb 115 to 129°). Through its 2 O and 3 S, Sb2 shares edges with 2 Ag and 2 Sb, and corners with 6 Ag and 4 Sb (Sb–O/S–Sb 119 to 129°).", "The formation energy is relative to fcc Ag, rhombohedral Sb, O₂ molecules and orthorhombic S₈.", "No moments survive from a start with parallel spins.", "The band gap is indirect, from a point near k = (0.5, 0.03, 0.21) to a point near k = (0.5, 0.13, 0). At their nearest, the two edges' k-points lie 0.17 Å⁻¹ apart. The least direct gap lies at a point near k = (0.48, 0.1, 0). Here k is in the reciprocal axes of the conventional cell."]}, "run_times": {"relaxation_and_ground_state": ["The learned potential PET-MAD, first guess at the structure, which DFT may not use (32 atoms): 9 s on 4 vCPUs (AMD EPYC).", "r²SCAN single point, 2 runs (32 atoms): 17 s (12 k-points) and 49 s (16 k-points, spin-polarised) on 4 vCPUs (AMD EPYC).", "r²SCAN single point (32 atoms, 72 k-points): 14 s on 16 vCPUs (AMD EPYC).", "r²SCAN relaxation (32 atoms, 16 k-points, 6 steps): 18 s on 16 vCPUs (AMD EPYC).", "r²SCAN single point with band energies, 3 runs (32 atoms, 16 k-points): from 19 s (bands at 29 k-points) to 28 s (bands at 56 k-points) on 16 vCPUs (AMD EPYC), summing to 67 s.", "r²SCAN single point with band energies (32 atoms, 16 k-points, bands at 7 k-points): 25 s on 4 vCPUs (AMD EPYC).", "r²SCAN+SOC single point with band energies (32 atoms, 12 k-points, bands at 17 k-points): 38 s on 16 vCPUs (AMD EPYC).", "Together these used 43 vCPU-minutes."]}}